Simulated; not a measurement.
{"material": "amorphous Si₉₁Al₉ oxynitride with 9% N", "family": "silicate glasses and oxynitrides", "design": {"base": "Si", "second": "Al", "second_percent": 9, "third": null, "third_percent": 0, "fourth": null, "fourth_percent": 0, "nitrogen": 9}, "nominal_atomic_percent": {"Al": 3.14, "N": 5.87, "O": 59.3, "Si": 31.7}, "method": "One cell of this glass, which learned potentials quenched from the melt and DFT then relaxed. One cell's values scatter about the glass's. Springs kept the hot anions from pairing. So fast a quench leaves more disorder than a real glass has, and the composition may really crystallise or unmix. VASP then calculated the cells in r²SCAN+rVV10 at one k-point, without spin. A cell counts as relaxed if no force is over 0.15 eV/Å. A learned potential proposes how the ions follow a strain or a field, and directions in which it slides are pinned. That can leave one cell's modulus a fifth too high. The moduli are Voigt's averages, an upper bound. Neighbours are counted within 1.32 times the cation's usual distance to its three nearest anions, and their means are over the cations. The mean bond length averages each kind of bond's median. The formation energy is from the elements' crystals and molecules, whose runs had their own cutoff and k-meshes, with no correction. The electrons' responses are plain r²SCAN's. The spectrum is of independent electrons on a finer mesh, with the empty bands raised by HSE06's shift. Tauc's line is fitted where α is 30,000 to 200,000 per cm, and no gap is given where it ends well below the cells' lowest transitions. The index is at 633 nm, from ε∞ in a finite field, with that spectrum's dispersion.", "check_against_measurements": {"summary": "Against measurements on dense films and bulk glasses of oxides and oxynitrides, this method's mean error, and its root-mean-square error in a change, were: density 1% low and 5% (45 cases); Young's modulus 18% low and 21% (29 cases); index 1% high and 3% (34 cases); dielectric constant κ 3% low and 37% (76 cases); Tauc gap 13% low and 23% (31 cases, and 1 with no value). Over amorphous materials of all sorts, they were 1% high and 2% for 50 bond lengths, and 1% high and 13% for 53 coordination numbers. No formation energy or thermal conductivity was compared.", "properties": {"density": {"bar": "met", "least_change_taken_as_resolved": "12%"}, "Young's modulus": {"bar": "missed, with an error in a change of 21% (23% among films), against a bar of 11% and 64% for predicting no change", "least_change_taken_as_resolved": "26%"}, "refractive index": {"bar": "missed, with an error in a change of 4.1% among films, against a bar of 3.5% and 19% for predicting no change", "least_change_taken_as_resolved": "7%"}, "dielectric constant κ": {"bar": "missed, with an error in a change of 37% (45% among films), against a bar of 15% and 90% for predicting no change", "least_change_taken_as_resolved": "57%"}, "Tauc gap": {"bar": "missed, with an error in a change of 23%, against a bar of 9% and 39% for predicting no change", "least_change_taken_as_resolved": "26%"}, "mean bond length": {"bar": "missed, with an error in a change of 2.7% among films, against a bar of 2% and 22% for predicting no change", "least_change_taken_as_resolved": "4%"}, "mean coordination number": {"bar": "missed, with an error in a change of 13% (15% among films), against a bar of 10% and 69% for predicting no change", "least_change_taken_as_resolved": "17%"}}}, "atoms_in_the_cell": {"Al": 3, "N": 5, "O": 59, "Si": 31}, "density_g_per_cm3": 2.106, "youngs_modulus_gpa": 61.368, "mean_coordination": 4.0, "mean_bond_length_angstrom": 1.645, "formation_energy_ev_per_atom": -2.781, "bulk_modulus_gpa": 33.026, "shear_modulus_gpa": 25.778, "failures": [], "structure_from_the_learned_potential": {"cubic_cell_side_angstrom": 11.582, "positions_angstrom": {"Al": [[4.921, 0.856, 3.239], [4.624, 2.514, 9.603], [7.298, 11.27, 5.398]], "N": [[5.914, 2.0, 2.126], [8.035, 9.757, 4.597], [4.344, 8.74, 1.417], [5.813, 1.662, 10.725], [5.387, 1.461, 8.236]], "O": [[1.929, 6.284, 8.524], [0.681, 2.991, 8.18], [10.317, 9.146, 5.975], [8.293, 0.318, 6.615], [11.521, 7.663, 2.836], [0.821, 10.102, 7.206], [3.706, 6.176, 1.614], [6.831, 5.911, 7.894], [6.694, 0.88, 4.214], [1.277, 0.505, 8.864], [4.131, 4.112, 4.075], [1.531, 0.765, 1.101], [0.898, 9.41, 4.628], [6.643, 3.504, 4.433], [5.121, 4.596, 6.552], [0.796, 7.562, 6.524], [2.582, 10.074, 11.435], [3.821, 9.249, 5.496], [3.423, 0.129, 6.693], [1.104, 5.649, 1.297], [0.422, 2.165, 10.68], [2.894, 2.478, 9.634], [8.288, 7.815, 6.693], [4.455, 9.637, 8.044], [9.284, 7.341, 4.354], [10.441, 1.539, 1.156], [3.313, 6.851, 6.196], [4.771, 2.152, 5.641], [9.049, 11.296, 2.597], [8.09, 1.233, 9.106], [5.659, 11.163, 6.218], [2.851, 3.746, 1.719], [3.403, 1.624, 3.302], [2.379, 7.809, 3.119], [7.878, 0.913, 0.639], [2.967, 7.627, 10.658], [11.203, 3.491, 5.708], [5.792, 7.676, 6.208], [5.378, 4.009, 9.207], [2.829, 5.144, 10.896], [6.544, 10.846, 9.341], [0.182, 5.331, 3.876], [8.567, 2.29, 2.845], [6.669, 8.389, 8.636], [4.994, 9.188, 10.529], [0.221, 1.031, 6.519], [5.414, 11.284, 0.841], [6.879, 9.621, 2.126], [10.035, 6.072, 2.053], [4.723, 7.353, 3.86], [0.016, 11.06, 11.421], [9.757, 2.347, 7.516], [1.548, 5.078, 6.151], [1.108, 9.872, 2.021], [1.677, 3.318, 4.086], [4.749, 10.716, 3.264], [9.213, 8.774, 2.187], [10.306, 11.469, 8.296], [4.397, 6.245, 8.793]], "Si": [[6.525, 0.892, 9.373], [3.059, 6.294, 9.716], [6.893, 7.428, 7.375], [0.321, 9.042, 6.112], [11.262, 2.506, 6.981], [3.857, 7.518, 2.493], [8.92, 8.56, 5.424], [5.343, 10.075, 1.918], [5.674, 9.54, 9.134], [1.391, 2.07, 9.344], [9.076, 0.907, 7.877], [6.235, 1.155, 0.671], [4.808, 1.041, 6.791], [0.051, 5.96, 2.432], [9.006, 1.119, 1.77], [2.658, 5.141, 0.937], [0.259, 11.525, 7.741], [7.029, 2.3, 3.373], [4.236, 10.309, 6.607], [1.149, 8.809, 3.184], [9.794, 7.478, 2.855], [3.056, 3.164, 3.249], [5.423, 5.123, 8.114], [1.914, 6.452, 6.899], [4.406, 7.724, 5.415], [8.253, 9.92, 2.899], [1.395, 10.76, 0.692], [0.792, 4.293, 4.972], [5.201, 3.678, 5.22], [0.126, 1.096, 0.259], [3.692, 8.885, 11.387]]}}, "structure_relaxed_by_dft": {"cubic_cell_side_angstrom": 11.573, "positions_angstrom": {"Al": [[4.933, 0.834, 3.217], [4.611, 2.505, 9.579], [7.277, 11.253, 5.384]], "N": [[5.901, 2.035, 2.137], [8.017, 9.742, 4.578], [4.329, 8.738, 1.428], [5.786, 1.653, 10.716], [5.371, 1.445, 8.23]], "O": [[1.947, 6.276, 8.518], [0.66, 2.987, 8.148], [10.323, 9.14, 5.938], [8.254, 0.279, 6.635], [11.514, 7.678, 2.849], [0.819, 10.084, 7.214], [3.73, 6.156, 1.628], [6.847, 5.901, 7.885], [6.687, 0.886, 4.211], [1.279, 0.513, 8.85], [4.121, 4.102, 4.071], [1.515, 0.781, 1.09], [0.927, 9.426, 4.626], [6.642, 3.508, 4.447], [5.118, 4.609, 6.546], [0.819, 7.553, 6.502], [2.589, 10.085, 11.421], [3.783, 9.226, 5.514], [3.402, 0.134, 6.688], [1.134, 5.669, 1.296], [0.406, 2.171, 10.652], [2.881, 2.506, 9.603], [8.291, 7.837, 6.701], [4.452, 9.638, 8.047], [9.27, 7.325, 4.353], [10.408, 1.529, 1.125], [3.329, 6.81, 6.19], [4.757, 2.164, 5.649], [9.044, 11.279, 2.583], [8.078, 1.246, 9.109], [5.636, 11.147, 6.202], [2.851, 3.727, 1.717], [3.41, 1.593, 3.297], [2.372, 7.784, 3.115], [7.836, 0.904, 0.648], [2.978, 7.629, 10.651], [11.179, 3.484, 5.673], [5.794, 7.684, 6.218], [5.388, 3.989, 9.186], [2.852, 5.139, 10.893], [6.553, 10.839, 9.325], [0.237, 5.353, 3.879], [8.558, 2.286, 2.841], [6.657, 8.371, 8.649], [5.003, 9.209, 10.542], [0.213, 1.019, 6.498], [5.339, 11.327, 0.913], [6.872, 9.627, 2.086], [10.053, 6.064, 2.054], [4.733, 7.356, 3.866], [0.015, 11.049, 11.39], [9.724, 2.33, 7.47], [1.553, 5.046, 6.159], [1.118, 9.865, 2.007], [1.678, 3.289, 4.083], [4.779, 10.68, 3.325], [9.196, 8.752, 2.175], [10.297, 11.464, 8.296], [4.42, 6.242, 8.802]], "Si": [[6.513, 0.893, 9.369], [3.071, 6.29, 9.714], [6.901, 7.426, 7.379], [0.335, 9.034, 6.099], [11.234, 2.498, 6.945], [3.859, 7.505, 2.501], [8.916, 8.557, 5.412], [5.325, 10.065, 1.94], [5.671, 9.535, 9.136], [1.377, 2.083, 9.32], [9.055, 0.896, 7.874], [6.199, 1.181, 0.685], [4.795, 1.038, 6.78], [0.08, 5.972, 2.435], [8.983, 1.111, 1.763], [2.677, 5.131, 0.944], [0.259, 11.512, 7.732], [7.022, 2.314, 3.376], [4.212, 10.3, 6.605], [1.162, 8.814, 3.184], [9.786, 7.464, 2.854], [3.056, 3.136, 3.245], [5.435, 5.12, 8.108], [1.92, 6.43, 6.89], [4.405, 7.713, 5.424], [8.24, 9.903, 2.882], [1.394, 10.76, 0.683], [0.8, 4.281, 4.964], [5.194, 3.685, 5.22], [0.111, 1.095, 0.238], [3.693, 8.888, 11.386]]}}, "run_times": ["melt and quench on the learned potential PET-MAD-S 1.6 (with VASP's single points, to correct its pressure), 6 runs (98 to 103 atoms): 6,279 to 7,571 s each on 4 vCPUs (AMD EPYC).", "r²SCAN+rVV10 relaxation in VASP, 6 runs (98 to 103 atoms): 372 to 1,783 s each on 16 vCPUs (AMD EPYC).", "r²SCAN response to a field in VASP, 4 runs (98 to 103 atoms): 1,293 to 1,716 s each on 16 vCPUs (AMD EPYC).", "r²SCAN response to a field in VASP (again, by damped steps, as the Born charges had missed their sum rule), 4 runs (98 to 103 atoms): 1,289 to 2,107 s each on 16 vCPUs (AMD EPYC).", "r²SCAN+rVV10 force constants in VASP, 4 runs (98 to 103 atoms): 431 to 864 s each on 16 vCPUs (AMD EPYC).", "r²SCAN+rVV10 elastic constants in VASP, 6 runs (98 to 103 atoms): 842 to 1,275 s each on 16 vCPUs (AMD EPYC, Intel Xeon).", "HSE06 levels in VASP, 4 runs (98 to 103 atoms): 111 to 199 s each on 16 vCPUs (AMD EPYC).", "r²SCAN optical spectrum in VASP, 4 runs (98 to 103 atoms): 530 to 693 s each on 16 vCPUs (AMD EPYC, Intel Xeon)."]}